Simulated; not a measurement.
{"formula": "SnS2", "space_group": "P6_3mc", "property": "point defect", "of": {"defect": "S vacancy", "site": ["S", "2a", 0, 0, 0.1227]}, "method": {"name": "DD-RSH-CAM supercell at one k-point, with the atoms held where r²SCAN+rVV10 left them after a search in PBEsol, and corrected for its size", "program": "VASP 6.6.1, with our DFT code for the band gap and the permittivities, and pydefect 0.10.1 for the correction", "known_error": "Seven anion vacancies' levels were 0.2 eV from measured ones on average."}, "notes": ["VASP then ran DD-RSH-CAM on three of the defect's structures and on the perfect cell, with the atoms held. Those are the states that were stable in r²SCAN or might become so, and the hybrid hasn't tested any other charge. The valence-band top is the perfect cell's highest level, moved by r²SCAN's step from its k-point to the true top, and the gap of 2.5 eV is DD-RSH-CAM's by our DFT code. These values leave out spin–orbit coupling, which hardly changes the ground state's gap. DD-RSH-CAM's share of exact exchange falls from 100% at short range to 15% at long range, which is the inverse of the crystal's electronic permittivity, and is half way between at 0.4 Å.", "The remaining notes are on the crystal's structure and ground state.", "The gap in r²SCAN+rVV10 is typically 20 to 30% too narrow, by our tests."], "caution": "Some of these results are doubtful; see the notes after them.", "structure": {"cell": {"a": 3.661, "c": 11.943}, "sites": [["Sn", "2b", "1/3", "2/3", 0], ["S", "2a", 0, 0, 0.1227], ["S", "2b", "1/3", "2/3", 0.3774]], "relaxed_in": "r²SCAN+rVV10", "starting_structure": "a calculated one from the Materials Project"}, "values": {"host_band_gap_eV": 2.53, "stable_charges": [2, 1, 0], "further_charges_may_be_stable": true, "transition_levels": [{"charges": "+2/+1", "above_valence_band_eV": 1.49, "below_conduction_band_eV": 1.04}, {"charges": "+1/0", "above_valence_band_eV": 1.56, "below_conduction_band_eV": 0.97}]}, "ground_state": {"method": "r²SCAN+rVV10", "program": "our DFT code", "energy_above_hull_meV_per_atom": 0, "magnetic_order": "none"}, "notes_on_the_results": {"notes": ["Charges from +2 to 0 were calculated, in a supercell of 54 atoms whose images lie 11.0 Å apart. There, at one mean-value k-point, away from Γ, VASP relaxed eight defect structures with PBEsol, and then, with r²SCAN+rVV10, the best at each charge that the defect held. A relaxation stops, often at its first step in the second functional, once it is predicted to gain under 4 meV more in the first or 8 meV in the second, and that gain is counted. One that runs out of steps may have up to 50 meV left. The size correction (after Kumagai and Oba) uses a static permittivity of 5.5 to 16.8 by axis. Of two sites it is on the one that is lowest at a charge of +2, by 0.01 eV in PBEsol. Its other charges were started only there, and on another site its levels may differ.", "As the Fermi level rises through the gap, the defect's charge goes from +2 to +1, then 0. (+2/+1) lies 1.49 eV above the valence-band top and 1.04 eV below the conduction-band bottom. (+1/0) lies 1.56 eV above the valence-band top and 0.97 eV below the conduction-band bottom. No negative state was found to be stable in the gap.", "Counting from the valence-band top, the study from r²SCAN+rVV10's energies, in HSE06's gap of 2.2 eV, has (+2/+1) at 1.22 eV; (+1/0) at 1.34 eV. That puts (+2/+1) 0.93 eV and (+1/0) 0.81 eV below HSE06's conduction-band bottom.", "At a charge of +2, its 3 nearest Sn (at first 2.57 Å away) move about 0.25 Å outwards. At a charge of +1, with one unpaired electron and 68% of the atoms' spin on one Sn and two S, its 3 nearest Sn (at first 2.57 Å away) move by up to 0.3 Å outwards and 0.1 Å inwards. At a charge of 0, its 3 nearest Sn (at first 2.57 Å away) move by up to 0.3 Å outwards and 0.4 Å inwards.", "No run was made at a negative charge, since the search stops where PBEsol shows no level of the defect's own for more electrons, so such a state isn't ruled out.", "The study in r²SCAN has these doubts, which the hybrid hasn't tested. With the Fermi level at the valence-band top, Sn on S's site and a distant vacancy of Sn together cost 2.9 eV less, so there this vacancy may turn into such a pair.", "The charge +1 is stable by only 0.04 eV, which is within this method's error, so it may not be stable at all."]}, "run_times": {"this_property": ["Our DFT code, r²SCAN DFPT permittivity and Born charges with their ground state (6 atoms, 192 k-points, further k-points of its own for the field's response): 1.7 min on 4 vCPUs (Intel Xeon).", "Our DFT code, RPA@r²SCAN dielectric matrix at one q-point with its ground state (6 atoms, 9 k-points, 1,244 empty bands, 150 eV screening cutoff): 24 s on 16 vCPUs (AMD EPYC).", "Our DFT code, DD-RSH-CAM single point (6 atoms, 98 k-points): 20 s on 16 vCPUs (AMD EPYC).", "Our DFT code, DD-RSH-CAM's screened stand-in single point with band energies (6 atoms, 98 k-points, bands at 4 k-points): 39 s on 16 vCPUs (AMD EPYC).", "Our DFT code, r²SCAN single point, 2 runs (6 atoms): 9 s (98 k-points) and 13 s (400 k-points) on 4 vCPUs (Intel Xeon).", "Our DFT code, r²SCAN single point with band energies, 4 runs (6 atoms): from 7 s (192 k-points, bands at 4 k-points) to 19 s (98 k-points, bands at 64 k-points) on 4 vCPUs, summing to 45 s.", "Our DFT code, HSE06 single point with band energies (6 atoms, 98 k-points, bands at 4 k-points): 38 s on 16 vCPUs (AMD EPYC).", "Our DFT code, r²SCAN DFPT Γ-point phonons, permittivity and Born charges with their ground state (6 atoms, 192 k-points, further k-points of its own for the field's response): 18 s on 16 vCPUs (AMD EPYC).", "pydefect, finite-size charge corrections, 9 runs: 2 to 3 s each on 4 vCPUs, summing to 20 s.", "Its runs, timed or not, include those on the perfect crystal, and the semilocal search for the defect's structures."]}}